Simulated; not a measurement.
{"formula": "LiCa3SbO6", "space_group": "R-3c", "property": "Seebeck coefficient against doping and temperature", "of": {"carriers": "holes"}, "method": {"name": "Boltzmann equation at a constant relaxation time, on r²SCAN's bands with spin–orbit coupling", "program": "The DFT code and BoltzTraP2 26.3.1", "known_error": "In our only tests with gaps over 1 eV in r²SCAN, on three oxides and TiCoSb, whose gaps reach 2.2 eV, it fell short of all 14 measured coefficients, typically by a third."}, "notes": ["BoltzTraP2 interpolated the bands from 120 k-points that symmetry leaves distinct, and misses further points near the edges by about 3 meV.", "Each mass is that of one parabolic band with as many holes and the same conductivity or Seebeck coefficient.", "The values without an axis are for grains of all orientations side by side.", "While one sign of carrier conducts, the coefficient depends on how the relaxation time changes with energy, and not on its length. The second set of values has scattering in proportion to the density of states, which in doped crystals missed measurements by more, nearly always falling short, and sometimes had the wrong sign.", "Doping only moves the Fermi level in the static crystal's bands, which is crude at 10²¹ per cm³. Phonon drag and polarons are left out, and whether the crystal can be so doped or so heated isn't calculated.", "The remaining notes are on the crystal's structure and ground state.", "The gap in r²SCAN is typically 20 to 30% too narrow, by our tests."], "caution": "Some of these results are doubtful; see the notes after them.", "structure": {"cell": {"a": 9.387, "c": 10.824}, "sites": [["Li", "6a", 0, 0, 0.25], ["Ca", "18e", 0.3458, 0, 0.25], ["Sb", "6b", 0, 0, 0], ["O", "36f", 0.0332, 0.1864, 0.3945]], "relaxed_in": "r²SCAN", "starting_structure": "a calculated one from the Materials Cloud three-dimensional crystals database, as copied in the data set Massive Atomic Diversity"}, "values": {"net_doping_per_cm3": [1e+18, 1e+19, 1e+20, 1e+21], "seebeck_coefficient_microvolt_per_K": {"300 K": [761, 562, 365, 177], "600 K": [834, 636, 437, 241], "900 K": [866, 668, 470, 272]}, "seebeck_coefficient_with_scattering_by_density_of_states_microvolt_per_K": {"300 K": [703, 504, 308, 128], "600 K": [797, 599, 401, 209], "900 K": [844, 646, 448, 252]}, "seebeck_coefficient_by_axis_microvolt_per_K": {"a": {"300 K": [763, 565, 367, 178], "600 K": [830, 632, 434, 236], "900 K": [861, 663, 464, 266]}, "c": {"300 K": [756, 558, 360, 175], "600 K": [841, 643, 445, 250], "900 K": [876, 678, 480, 282]}}, "conductivity_over_relaxation_time_1e18_per_ohm_m_s": {"300 K": [0.0081, 0.081, 0.8, 7.3], "600 K": [0.0058, 0.058, 0.57, 5.5], "900 K": [0.0046, 0.046, 0.45, 4.4]}, "conductivity_over_relaxation_time_by_axis_1e18_per_ohm_m_s": {"a": {"300 K": [0.008, 0.08, 0.8, 7.3], "600 K": [0.0057, 0.057, 0.57, 5.4], "900 K": [0.0044, 0.044, 0.44, 4.2]}, "c": {"300 K": [0.0081, 0.081, 0.8, 7.1], "600 K": [0.0059, 0.059, 0.58, 5.6], "900 K": [0.0048, 0.048, 0.48, 4.7]}}, "fermi_level_below_the_valence_band_top_eV": {"300 K": [-0.17, -0.11, -0.05, 0.02], "600 K": [-0.4, -0.28, -0.16, -0.03], "900 K": [-0.64, -0.46, -0.28, -0.1]}, "conductivity_mass_in_electron_masses": {"300 K": [3.5, 3.5, 3.5, 3.9], "600 K": [4.9, 4.9, 4.9, 5.2], "900 K": [6.2, 6.2, 6.2, 6.5]}, "seebeck_mass_in_electron_masses": {"300 K": [7.9, 7.9, 7.9, 7.9], "600 K": [7.0, 7.0, 7.0, 6.8], "900 K": [6.0, 6.0, 6.0, 5.8]}, "highest_power_factor_over_relaxation_time_1e10_W_per_m_K2_s": {"300 K": 23, "600 K": 32, "900 K": 32}, "doping_at_that_power_factor_per_cm3": {"300 K": 1e+21, "600 K": 1e+21, "900 K": 1e+21}, "seebeck_coefficient_at_that_power_factor_microvolt_per_K": {"300 K": 177, "600 K": 241, "900 K": 272}, "gap_of_these_bands_eV": 4.47}, "ground_state": {"method": "r²SCAN", "program": "dft", "energy_above_hull_meV_per_atom": 0, "magnetic_order": "none"}, "notes_on_the_results": {"notes": ["The bands have a gap of 4.47 eV, against a gap of 4.46 eV without spin–orbit coupling.", "Within 0.3 eV of their top, the valence bands have maxima at the zone-boundary point k = (0, 1, 0.5) (one valley, shared by 2 bands), at the zone-boundary point k = (0.5, 0.5, 0) (3 valleys), at a point near k = (0, 0.17, 1.03) (6 valleys, 0.05 eV lower), at a point near k = (0, 0, 1) (2 valleys, 0.09 eV lower) and further off at other points. Here k is in the reciprocal axes of the conventional cell. Valleys with a barrier of under 15 meV between them count as one.", "The highest power factor is sought among the dopings of 10¹⁷ to 10²¹ per cm³ that give the coefficient the carriers' own sign, and leave the Fermi level within 0.5 eV of the gap. At 300, 600 and 900 K it is still rising at one of those limits."]}, "run_times": {"this_property": ["r²SCAN+SOC single point with band energies, 3 runs (22 atoms, 54 k-points): from 20 s (bands at 22 k-points) to 63 s (bands at 115 k-points) on 16 vCPUs (AMD EPYC), summing to 1.8 min.", "BoltzTraP2, band interpolation and Boltzmann transport (22 atoms, 18 bands, 120 irreducible k-points): 4 s on 4 vCPUs (AMD EPYC).", "BoltzTraP2, band interpolation and search for valleys (22 atoms, 18 bands, 120 irreducible k-points): 2 s on 4 vCPUs (AMD EPYC).", "Together these used 28 vCPU-minutes."]}}